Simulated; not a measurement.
{"formula": "Ba2CeAg5S6", "space_group": "C2/m", "property": "Bader charges", "method": {"name": "r²SCAN, with Bader's analysis of the density", "program": "our DFT code", "known_error": "In our tests on over 100 crystals, our DFT code's and VASP's mean charges of an element differed by 0.01 e in the median, and by about 0.3 e at most, in perchlorates, where our DFT code's match a calculation with all the electrons."}, "notes": ["Sites are numbered by element in the order of the structure's list, and are given only where an element's atoms differ by 0.05 e or more.", "A Bader charge is not an oxidation state: in a salt it's usually smaller, and in an alloy it also counts how the atoms share the space.", "Our own script averages the atoms' charges, and gives any maximum of the density on a bond between two like atoms of a non-metal or metalloid to those atoms.", "The remaining notes are on the crystal's structure and ground state.", "r²SCAN leaves the 4f electron of trivalent Ce at the Fermi level, which can make an insulator a metal. A partly filled 4f shell has several states in r²SCAN, and a calculation can end in one that is up to 0.1 eV per atom above the lowest.", "Beside the open 4f shell of trivalent Ce, Eu or Yb, the gap in r²SCAN usually opens at the 4f levels, and was 4 to 8 times too narrow in our tests on five oxides.", "r²SCAN can choose the wrong magnetic order, or give one to a crystal that really has none."], "caution": "The crystal's structure or ground state is in some doubt; see the notes after the results.", "values": {"mean_charges_e": {"Ag": 0.34, "Ba": 1.49, "Ce": 1.85, "S": -1.09}, "charges_of_unlike_sites_e": {"Ag1": 0.29, "Ag2": 0.32, "Ag3": 0.38, "S1": -1.26, "S2": -0.92, "S3": -1.07}, "mean_basin_volumes_Å3": {"Ag": 20.2, "Ba": 26.3, "Ce": 20.1, "S": 26.6}}, "structure": {"cell": {"a": 14.004, "b": 4.252, "c": 11.244, "beta": 94.79}, "sites": [["Ag", "2a", 0, 0, 0], ["Ag", "4i", 0.0194, 0, 0.2533], ["Ag", "4i", 0.3562, 0, 0.0371], ["Ba", "4i", 0.2515, 0, 0.7078], ["Ce", "2d", 0, 0.5, 0.5], ["S", "4i", 0.1307, 0, 0.4489], ["S", "4i", 0.1583, 0, 0.0998], ["S", "4i", 0.4141, 0, 0.2594]], "relaxed_in": "r²SCAN", "starting_structure": "a calculated one, made by putting other elements into a structure from the Materials Project or the Crystallography Open Database and relaxing it with the learned potential PET-OMat"}, "ground_state": {"method": "r²SCAN", "program": "our DFT code", "energy_above_hull_meV_per_atom": 0, "magnetic_order": "ferromagnetic", "kind_of_order_is_decided_in_this_method": false}, "notes_on_the_results": {"notes": ["The remaining notes are on the crystal's structure and ground state.", "The magnetic order is undecided, since the lowest states are too close to rank with confidence.", "The gap depends on the order: in r²SCAN and on the same k-points, another state, with opposed spins and no net moment, has a gap that is 0.07 eV wider."]}, "run_times": {"this_property": ["Our DFT code, r²SCAN single point with Bader charges (14 atoms, 120 k-points, spin-polarised): 41 s on 16 vCPUs (AMD EPYC)."]}}